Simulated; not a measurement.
{"formula": "RbLiNpBr5", "space_group": "C2/c", "property": "band gap", "method": {"name": "HSE06, without phonons or spin–orbit coupling", "program": "dft", "known_error": "We have no test on such magnets, and in our tests on four magnetic dioxides of actinides HSE06 missed the measured gap by 0.3 eV on average."}, "notes": ["Spin–orbit coupling, which is left out, splits a partly filled f shell, and may change this gap markedly.", "Coordinates of k are in the reciprocal axes of the conventional cell.", "The remaining notes are on the crystal's structure and ground state.", "A partly filled 5f shell has several states in r²SCAN, and a calculation can end in one that is up to 0.1 eV per atom above the lowest, with another gap and another ranking of the magnetic orders.", "The ground state's moments on neptunium are the spins alone, without the orbital moments that spin–orbit coupling brings. The real moments on neptunium, and their order, may be quite different, or they may vanish.", "r²SCAN puts the filled 5f levels of neptunium too high and the empty ones too low, so the real gap may be much wider than r²SCAN's, as it was by 1.5 to 2 eV in our tests of three dioxides.", "r²SCAN+rVV10 can choose the wrong magnetic order, or give one to a crystal that really has none."], "caution": "The crystal's structure or ground state is in some doubt; see the notes after the results.", "structure": {"cell": {"a": 9.115, "b": 12.79, "c": 10.302, "beta": 109.98}, "sites": [["Rb", "4e", 0, 0.3653, 0.25], ["Li", "4e", 0, 0.6877, 0.25], ["Np", "4a", 0, 0, 0], ["Br", "4e", 0, 0.1012, 0.25], ["Br", "8f", 0.1217, 0.2, 0.617], ["Br", "8f", 0.1845, 0.4242, 0.9465]], "relaxed_in": "r²SCAN+rVV10", "starting_structure": "a calculated one from the Alexandria database"}, "values": {"band_gap_eV": 3.79, "gap_type": "direct", "valence_top_at": "zone-boundary point k = (0.5, 0.5, −0.5)", "conduction_bottom_at": "zone-boundary point k = (0.5, 0.5, −0.5)", "least_direct_gap_eV": 3.79, "band_gap_with_spin_orbit_eV": null}, "ground_state": {"method": "r²SCAN+rVV10", "program": "dft", "energy_above_hull_meV_per_atom": 71, "band_gap_eV": 1.9, "band_gap_with_spin_orbit_eV": 1.75, "magnetic_order": "antiferromagnetic", "kind_of_order_is_decided_in_this_method": false}, "notes_on_the_results": {"notes": ["The valence bands are as high at Γ, to within 0.01 eV.", "The conduction bands are as low at the zone-boundary point k = (0, 0, 0.5), to within 0.01 eV.", "HSE06 with spin–orbit coupling isn't set up here for magnets. The change that the coupling makes in r²SCAN+rVV10 would leave a gap of 3.64 eV, but what it does to this partly filled shell there needn't hold in HSE06.", "The remaining notes are on the crystal's structure and ground state.", "The magnetic order is undecided, since the lowest states are too close to rank with confidence.", "The gap depends on the order: in r²SCAN+rVV10 and on the same k-points, another state, with a net moment of 4.0 μB per formula unit, has a gap that is 0.10 eV narrower."]}, "run_times": {"this_property": ["HSE06 single point with band energies, 2 runs (16 atoms, 18 k-points, spin-polarised): 9.4 min (bands at 4 k-points) and 12 min (bands at 6 k-points) on 32 vCPUs (Intel Xeon).", "PBEsol+U single point, 2 runs (16 atoms, 9 k-points, spin-polarised): 16 s to 5.4 min each on 4 vCPUs (Intel Xeon).", "PBEsol+U search for the lowest filling of the orbitals (16 atoms, 9 k-points, spin-polarised, light settings): 4.8 min on 4 vCPUs (Intel Xeon).", "Together these used 12 vCPU-hours."]}}